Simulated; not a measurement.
{"fragment": "Cl", "formula": "Cl", "covered_by": "Zn*, 12 in the cell, or 11.9 a nm²", "face": "Rh(111)", "about": "Part of a network of reactions for the thermal atomic layer deposition of Rh on itself. The slab was cut from the crystal at rev-vdW-DF2's lattice (a = 3.811 Å), and is 6.6 Å thick, with its lowest 50% of atoms held. In rev-vdW-DF2's tests of this slab with Cl, CO and an adatom, a finer k-mesh than the energies' moved an energy of adsorption by up to 0.01 eV (0.6%), a wider cell (where the site was the same) by 0.04 eV (2.1%), and more held layers by 0.06 eV (3.0%), where the percentages are of those energies' mean size. The clean slab has no moment in rev-vdW-DF2, but r²SCAN+rVV10 has a magnetic state that is 3 meV an atom lower, which isn't used.", "method": "Plane-wave PAW DFT in our DFT code. rev-vdW-DF2 made the structures and vibrations, from starts that learned potentials proposed, and r²SCAN+rVV10, optB88-vdW and RPBE are single points on those structures. optB88-vdW is close kin to rev-vdW-DF2, so their agreement shows little. RPBE has no dispersion, so it binds large fragments too weakly, to the slab and to each other. A star marks what is adsorbed. Energies are electronic, with no zero-point energy unless they say so. PET-MAD ran with D3 dispersion. The slab is Rh64, with its lowest 32 atoms held, in a cell of 1.01 nm² by 22.5 Å, with a dipole correction. Its k-mesh is 2×2 shifted for structures and 3×3 shifted for energies, which are extrapolated from a Gaussian smearing of 0.2 eV. Each energy had a search for lower electronic states. rev-vdW-DF2's also tested for a magnet, and the other methods have spin only where it found one. In a bond or a structure the slab's atoms are marked (s) and the layer's (l), and z is from the slab's highest atom under the layer alone. Atoms count as bonded within 1.22 times the sum of their covalent radii plus 0.1 Å, and hollows of different stacking aren't told apart. Wavenumbers are with the slab held still, so by the reduced mass the stretch of a bond to one of its atoms is too low, by up to about half where that atom is much the lighter. The layer is held still too, so the stretch of a heavy atom's bond to one of its light atoms can be several times too low. The layer serves as the surface. Its atoms stay near their places in the lowest arrangement found in which all touch the slab, and none of the slab's moves by over about 1.8 Å. Each energy is taken against that layer alone. Whatever the equation names is added to the whole layer. Whether such a layer would form, or last at a process's temperature, isn't tested here.", "the_layer_alone_in_rev-vdW-DF2": {"copies_by_their_bonds": {"Zn to 3 Rh": 12}, "contacts_of_bonding_length_between_copies": {"Zn–Zn": 29}}, "known_errors": ["Against 9 binding energies of H, O and small molecules on Ru, Rh and Ir, derived from measurements, the mean absolute error was 0.33 eV (29% of the mean size) in rev-vdW-DF2, 0.49 (43%) in r²SCAN+rVV10, 0.33 (29%) in optB88-vdW and 0.29 (25%) in RPBE. In rev-vdW-DF2, all of them were too strong. RPBE's error is mostly that of NH₃ and two alkanes, which it binds too weakly or not at all. In rev-vdW-DF2, 7 differences between them of over 0.2 eV (0.61 on average) were 25% off, and 100% had the right sign. So rev-vdW-DF2 missed our pass mark (0.2 eV and 25%, with differences under 50% off and 85% right in sign). Trends between faces are barely tested. No measured case had a halogen, a precursor or a large ligand, or was on Mo or a compound.", "That check is of clean faces. Among spectators only two values were checked, water's binding among O on Ru and CO's barrier to burning among O on Rh (with 0.44 of a layer, against the measured 0.5), and the mean absolute error was 0.18 eV (20% of the mean size) in rev-vdW-DF2, 0.33 (37%) in r²SCAN+rVV10, 0.18 (21%) in optB88-vdW and 0.27 (30%) in RPBE. These are too few for a pass.", "A lower arrangement may exist. A fragment that is no step's reactant has seldom had such a start.", "Of 161 random states and tops on covered faces, a search twice as long from another seed found one lower by over 0.1 eV for 29 (18%), by 1.12 eV at most, and only a higher one for 25. It found one for 1 of the 2 that had none.", "In 14 random cases with no spin in the narrower cells, VASP's r²SCAN+rVV10 gave the saddles' heights over their two ends within 0.008 eV of this program's on average (1.0% of their mean size), and 0.04 eV at worst."], "search": "The learned potential PET-MAD relaxed 32 starts. Another learned potential relaxed the lowest again, with more starts. DFT relaxed 5 of the proposed structures.", "reaction": "Cl(g) → Cl*", "its_energy_eV": {"covered": {"rev-vdW-DF2": -3.62, "r²SCAN+rVV10": -3.67, "optB88-vdW": -3.67, "RPBE": -3.19, "range": "0.48 eV, 14% of their mean size (0.05 eV without RPBE)", "signs": "agree"}, "clean": {"rev-vdW-DF2": -3.6, "r²SCAN+rVV10": -3.81, "optB88-vdW": -3.52, "RPBE": -2.95}}, "rise_from_the_clean_face_eV": {"rev-vdW-DF2": -0.01, "r²SCAN+rVV10": 0.14, "optB88-vdW": -0.15, "RPBE": -0.24, "range": "0.38 eV, 281% of their mean size (0.29 eV without RPBE)", "signs": "differ"}, "in_rev-vdW-DF2": {"bonded": "Cl to 2 Zn", "bonded_on_the_clean_face": "Cl to 3 Rh", "bonds_to_the_slab_Å": {"Cl1–Zn(l)": [2.35, 2.35]}, "bader_charge_e": -0.57, "work_function_eV": {"the_layer_alone": 4.59, "with_it": 4.75}, "wavenumbers_cm-1": "58 131 228", "structure_Å": "Cl1 0.00 0.00 3.86; Zn(l) -1.47 -0.18 2.04; Zn(l) 1.47 -0.20 2.04"}, "notes_on_the_results": {"doubts": ["Cl* moves an atom of the slab or the layer by 1.39 Å, so it doesn't simply lie on the face as that was cut."]}, "run_times": ["a search for a fragment's layers with the learned potential PET-MAD (84 atoms): 1,088 s on 16 vCPUs (AMD EPYC).", "anneals by molecular dynamics, and relaxations with a learned potential, and not DFT (76 atoms): 107 s on one shared H100.", "relaxations with a learned potential, and not DFT, 2 runs (76 to 77 atoms): 2 to 7 s each on one shared H100.", "rev-vdW-DF2 relaxation of a slab in our DFT code, 10 runs (76 to 77 atoms): 39 to 221 s each on 16 vCPUs (AMD EPYC, Intel Xeon).", "rev-vdW-DF2 single point on a slab in our DFT code, with a search for lower electronic states, 3 runs (76 to 77 atoms): 20 to 1,061 s each on 16 vCPUs (AMD EPYC, Intel Xeon).", "a search for a fragment's poses with the learned potential PET-MAD (77 atoms): 125 s on 16 vCPUs (Intel Xeon).", "r²SCAN+rVV10 single point on a slab in our DFT code, with a search for lower electronic states, 2 runs (76 to 77 atoms): 129 to 250 s each on 16 vCPUs (AMD EPYC, Intel Xeon).", "optB88-vdW single point on a slab in our DFT code, with a search for lower electronic states, 2 runs (76 to 77 atoms): 63 to 93 s each on 16 vCPUs (AMD EPYC, Intel Xeon).", "RPBE single point on a slab in our DFT code, with a search for lower electronic states, 2 runs (76 to 77 atoms): 34 to 56 s each on 16 vCPUs (AMD EPYC).", "rev-vdW-DF2 force constants of an adsorbate by finite differences in our DFT code (77 atoms): 162 s on 16 vCPUs (Intel Xeon)."]}